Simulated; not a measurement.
{"formula": "CaMnInCl5", "space_group": "C2/c", "property": "refractive index and optical absorption", "method": {"name": "r²SCAN+U+rVV10 by independent particles, moved to HSE06's gap, without excitons, local fields, phonons or spin–orbit coupling", "program": "dft", "known_error": "We have no test on magnets, and in our tests on 54 other crystals with direct gaps over 1.2 eV, it missed the refractive index measured below the gap by 3% on average."}, "notes": ["In a magnet one shift for all transitions is crude, and those within an ion's own shell, which colour many such crystals, are missing.", "Spin–orbit coupling, which is left out, may change the gap and this spectrum.", "The onsets share the error of HSE06's gap. We have no test on such salts of divalent manganese, and in our tests on ten ionic halides without moments, to which it gave 4 to 6 eV, HSE06 was 1.1 to 2.6 eV narrower than the measured band gap.", "Coordinates of k are in the reciprocal axes of the conventional cell.", "The remaining notes are on the crystal's structure and ground state.", "In our tests on five chlorides and bromides, the gap in r²SCAN with a U was up to 1.5 eV too narrow.", "r²SCAN+U+rVV10 can choose the wrong magnetic order, or give one to a crystal that really has none."], "caution": "The crystal's structure or ground state is in some doubt; see the notes after the results.", "structure": {"cell": {"a": 8.765, "b": 11.9, "c": 9.586, "beta": 111.79}, "sites": [["Ca", "4a", 0, 0, 0], ["Mn", "4e", 0, 0.3207, 0.25], ["In", "4e", 0, 0.6603, 0.25], ["Cl", "4e", 0, 0.906, 0.25], ["Cl", "8f", 0.1252, 0.2063, 0.1193], ["Cl", "8f", 0.1853, 0.428, 0.4507]], "relaxed_in": "r²SCAN+U+rVV10 (U = 1.7 eV on Mn)", "starting_structure": "a calculated one from the Alexandria database"}, "values": {"refractive_index_at_long_wavelengths": 1.8, "electronic_permittivity": 3.23, "refractive_index_at_589_nm": 1.84, "refractive_index_at_589_nm_by_polarisation": {"at 17° from c": 1.82, "at 39° from a": 1.85, "along b": 1.86}, "birefringence_at_long_wavelengths": 0.035, "birefringence_at_589_nm": 0.037, "abbe_number": 25, "onset_of_direct_absorption_at_1_per_μm_eV": 4.63, "onset_above_band_gap_eV": 0.19, "onset_of_direct_absorption_at_10_per_μm_eV": 4.85, "direct_absorption_at_589_nm_per_μm": 0, "efficiency_of_an_ideal_solar_cell_0.5_μm_thick_by_direct_absorption_percent": 0.0}, "ground_state": {"method": "r²SCAN+U+rVV10", "program": "dft", "energy_above_hull_meV_per_atom": 63, "magnetic_order": "antiferromagnetic", "kind_of_order_is_decided_in_this_method": false}, "notes_on_the_results": {"notes": ["Every transition is moved up by 0.65 eV, which makes the least direct gap 4.49 eV, as in HSE06. The band gap in HSE06 is 4.44 eV, and without phonons nothing is absorbed between the two.", "The transition across r²SCAN+U+rVV10's least direct gap, at a point near k = (0.25, 0, −0.29), is weak: its Kane energy 2|p|²/m is 0.08 eV, as a mean over polarisations. The first transition at that point whose mean Kane energy is 1 eV or more lies 1.47 eV higher.", "Some polarisation reaches 1 per μm at 4.59 eV, and at 4.79 eV all of them do, a spread of 0.20 eV. The first polarisation lies along b and the last at 52° from c, 90° apart.", "Up to 11 eV, the mean ε₂, smoothed by 0.1 eV, has peaks of 2.0 at 5.0 eV, 3.7 at 6.0 eV, 3.6 at 7.0 eV and 3.4 at 7.8 eV.", "The remaining notes are on the crystal's structure and ground state.", "The magnetic order is undecided, since the lowest states are too close to rank with confidence.", "The gap depends on the order: in r²SCAN+U+rVV10 and on the same k-points, another state, with a net moment of 5.0 μB per formula unit, has a gap that is 0.06 eV narrower."]}, "run_times": {"this_property": ["HSE06 single point with band energies (16 atoms, 18 k-points, bands at 6 k-points, spin-polarised): 2.3 min on 16 vCPUs (Intel Xeon).", "r²SCAN+U+rVV10 single point with independent-particle optics (16 atoms, 100 k-points, 175 bands, k·p interpolation between the k-points, spin-polarised): 3.1 min on 16 vCPUs (Intel Xeon).", "r²SCAN+U+rVV10 single point with independent-particle optics (16 atoms, 100 k-points, 1 k-point for the optics, 60 empty bands, spin-polarised): 2.1 min on 16 vCPUs (Intel Xeon).", "Together these used 2.0 vCPU-hours."]}}